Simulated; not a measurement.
{"formula": "YbIn3", "space_group": "Pm-3m", "property": "sound speeds, the Debye temperature, and rough estimates of the thermal conductivity", "method": {"name": "Christoffel's equation for sound, starting from the crystal as relaxed in vdW-DF3-opt2", "program": "VASP 6.6.1", "run_in": "vdW-DF3-opt2", "by_quantity": ["Debye temperature, longitudinal speed of sound, transverse speed of sound: vdW-DF3-opt2, from the elastic constants"], "in_general": "The elastic constants, from strained cells in the ground state's own method, give the speeds and the Debye temperature. Cahill's model gives the conductivity of a glass, and Slack's formula a rough one for the crystal, with no scattering calculated and the anharmonicity guessed from Poisson's ratio. In our test on 51 measured crystals, with r²SCAN's elastic constants, Slack's was typically off by a factor of 2.6, either way. The ground state's own program gives the stresses. Our own scripts fit the elastic constants to them, and apply the published formulas."}, "structure": {"cell": {"a": 4.602}, "sites": [["Yb", "1a", 0, 0, 0], ["In", "3c", 0, 0.5, 0.5]], "relaxed_in": "vdW-DF3-opt2", "starting_structure": "a measured one from the Crystallography Open Database"}, "values": {"longitudinal_sound_speed_of_a_polycrystal_in_km/s": 3.18, "shear_sound_speed_of_a_polycrystal_in_km/s": 1.82, "Debye_mean_of_the_sound_speeds_in_km/s": 2.02, "highest_sound_speed_in_any_direction_in_km/s": 3.28, "lowest_sound_speed_in_any_direction_in_km/s": 1.64, "acoustic_impedance_of_a_polycrystal_in_MRayl": 28.1, "Debye_temperature_from_the_elastic_constants_in_K": 207, "least_lattice_thermal_conductivity_at_300_K_by_Cahill's_model_in_W/(m_K)": 0.44, "lattice_thermal_conductivity_at_300_K_by_Slack's_formula_in_W/(m_K)": null}, "notes_on_the_results": {"notes": ["Sound, from the elastic constants by VASP's vdW-DF3-opt2: in a polycrystal 3.18 km/s lengthwise and 1.82 in shear, from a bulk modulus of 50.3 GPa, a shear modulus of 29.3 GPa and a density of 8.81 g/cm³. Its acoustic impedance is 28.1 MRayl.", "The three waves' speeds in km/s are 3.05, 1.95 and 1.95 along a. Over all directions they range from 1.64 to 3.28.", "Debye temperature: 207 K, from a mean speed of 2.02 km/s, which is over the single crystal's directions and weights the slowest waves most.", "Cahill's model gives 0.44 W/(m K) at 300 K for the conductivity that its lattice would have as a glass, which is roughly the least that it could have.", "In vdW-DF3-opt2 it is a metal, whose electrons carry and scatter heat, so Slack's estimate is left out."]}, "run_times": {"this_calculation": ["The learned potential PET-OMat, finite-difference Hessian to precondition DFT's relaxation, 2 runs (4 atoms): 1 to 2 s each on 4 vCPUs (Intel Xeon).", "VASP, vdW-DF3-opt2 relaxation in a fixed cell for the elastic constants, 2 runs (4 atoms, 16×16×16 k-mesh, 1 step): 10 to 12 min each on 16 vCPUs (AMD EPYC).", "Together these used 6.0 vCPU-hours."]}}